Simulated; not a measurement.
{"material": "amorphous Ta₀.₉Nb₀.₁O₂.₅ on 4H-SiC", "family": "amorphous insulators on GaN and silicon carbide", "design": {"channel": "4H-SiC", "host": "Ta", "guest": "Nb", "share": 0.1, "nitrogen": 0}, "what": "band alignment of amorphous Ta₀.₉Nb₀.₁O₂.₅ on 4H-SiC(0001)", "method": "The line-up is the mean of 10 stacks in r²SCAN, and the insulator's edges are the median of 6 vibrating cells in dielectric-dependent PBE0. All were quenched with the learned potential PET-MAD. The channel's edges are HSE06's, with spin–orbit coupling. The code is our DFT code, but for the channel's lattice and spin–orbit shift and the permittivity, which are VASP's. The interfaces are abrupt, with no interlayer. A stack has a gap if r²SCAN gives it over 0.3 eV at its one k-point. The others are averaged in, and the barriers are unsound if they are the majority. The optical permittivity is from r²SCAN in VASP.", "check_against_measurements": {"summary": "Barriers for holes were compared with 18 photoemission values from three groups, mostly of simple oxides on GaN. A change of insulator within one group's values was 0.63 eV off, against 1.03 eV for predicting no change, but among the metal oxides alone it was hardly better than predicting no change. Barriers for electrons failed the same check (1.6 eV off, no better than no change), and oxynitrides, the interface's own dipole and the other properties are unchecked.", "properties": {"barrier for holes": {"bar": "missed, with an error in a change of 0.63 eV, where 0.5 was allowed and predicting no change gives 1.03", "least_change_taken_as_resolved": "0.65 eV"}}, "failed": {"barrier for electrons": "an error in a change of 1.63 eV, against a bar of 0.50 and 1.60 for predicting no change"}}, "known_limit": "Against 12 measured cases on GaN and SiC, ten of this method's conduction edges were within about 0.8 eV, as often high as low. MgO's was about 3 eV too low, and that of an oxide of Al and Ti 1.5 eV too high. So a change in the barrier for electrons between insulators was no better than predicting none.", "caveats": ["By our own rule, a cell is partly crystallised if its cations' strongest Bragg peak is over half a perfect crystal's. Glassy ones have 0.15 to 0.4 of it, and some lie between.", "The hybrid's gaps of these glasses can miss those of real films by about 2 eV either way. Silica's is 9.9 eV against a measured 8.9 (Afanas'ev and Stesmans, 2000), and MgO's barriers on GaN are 2.3 eV for holes and 0.1 for electrons, against a measured 1.2 and 2.8 (Supardan and colleagues, 2019)."], "percent_of_stacks_with_a_gap": 100.0, "channel_gap_ev": 3.137, "values": {"electron_barrier_ev": 0.211, "hole_barrier_ev": 2.102, "insulator_gap_ev": 5.45, "density_g_cm3": 6.322, "optical_permittivity": 3.926}, "standard_errors_of_sampling": {"electron_barrier_ev": 0.118, "hole_barrier_ev": 0.125, "insulator_gap_ev": 0.074, "density_g_cm3": 0.115, "optical_permittivity": 0.082}, "partly_crystallised_but_counted_with_the_rest": {"stacks": "2 of 10", "cells_of_the_glass": "0 of 6"}, "definitions": "The barrier for holes is the channel's valence edge less the insulator's, and that for electrons is the insulator's conduction edge less the channel's. By our own rule, the glass's valence edge passes over one filled level for every 20 anions, which in oxides usually puts it 0.2 to 0.7 eV under the highest, and with nitrogen can put it further. Its conduction edge passes over up to as many empty levels that are spread over fewer than ten atoms.", "run_times": ["r²SCAN and HSE06 on the channel's crystal in our DFT code (8 atoms): 8 s on 16 vCPUs (Intel Xeon).", "melt, quench and vibrations of the glass with PET-MAD, 6 runs (98 atoms): 965 to 2,458 s each on 4 vCPUs (AMD EPYC, Intel Xeon).", "r²SCAN relaxation of the glass in our DFT code, 6 runs (98 atoms): 195 to 579 s each on 16 vCPUs (AMD EPYC, Intel Xeon).", "levels of the glass in our DFT code, once with HSE06 and twice with dielectric-dependent PBE0, 6 runs (98 atoms): 255 to 442 s each on 16 vCPUs (AMD EPYC, Intel Xeon).", "melt and quench of the insulator on the channel with PET-MAD, 10 runs (271 atoms): 1,067 to 1,837 s each on 16 vCPUs (AMD EPYC).", "r²SCAN relaxation of the stack in our DFT code, 10 runs (367 atoms): 214 to 803 s each on 16 vCPUs (AMD EPYC, Intel Xeon)."]}